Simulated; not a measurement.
{"formula": "BiZrNbO6", "space_group": "P-31c", "property": "infrared spectrum", "method": {"name": "r²SCAN, from the harmonic vibrations at Γ and the Born charges", "program": "dft", "known_error": "In our tests of r²SCAN on 200 measured infrared and Raman lines of 41 crystals, half of the frequencies were within 1.6% and nine in ten within 7%, soft ones worst, but no intensity was compared with a measurement."}, "notes": ["By symmetry, the optical modes are 3A1g + 8Eg, seen in Raman spectra alone; 5A2u + 9Eu, seen in infrared spectra alone; and 4A1u + 5A2g, seen in neither.", "Only a few kinds of bond are examined in naming a mode's motion, so it may also stretch others.", "The lines are at their harmonic, transverse frequencies, and a negative one is imaginary. Stability away from Γ wasn't calculated. Intensities are areas, averaged over directions and for a mole of the formula as it's written. A relative one has the largest as 100, and is null where symmetry forbids the line. Brackets give the direction of the field that is absorbed. Only the main shares of the kinetic energy are given.", "The values leave out spin–orbit coupling.", "The remaining notes are on the crystal's structure and ground state.", "With spin–orbit coupling a gap in r²SCAN is usually too narrow, so it needn't be nearer the real one than the gap without."], "caution": "Some of these results are doubtful; see the notes after them.", "structure": {"cell": {"a": 5.42, "c": 9.764}, "sites": [["Bi", "2b", 0, 0, 0], ["Zr", "2c", "1/3", "2/3", 0.25], ["Nb", "2d", "2/3", "1/3", 0.25], ["O", "12i", 0.0141, 0.3699, 0.6389]], "relaxed_in": "r²SCAN", "starting_structure": "a calculated one from the Alexandria database"}, "values": {"infrared_active_lines": 14, "strongest_line_cm-1": null, "as_calculated_for_the_unstable_structure": {"strongest_line_cm-1": 243, "its_intensity_km_per_mol": 5524, "total_intensity_km_per_mol": 15674, "highest_polar_longitudinal_frequency_cm-1": 694, "lines": [{"frequency_cm-1": -49, "symmetry": "A2u (∥ c)", "relative_intensity": 15, "raman_active": false, "kinetic_energy": "Zr 49%, O 22%, Bi 19%"}, {"frequency_cm-1": 39, "symmetry": "Eu (⊥ c)", "relative_intensity": 27, "raman_active": false, "kinetic_energy": "Bi 77%, O 18%"}, {"frequency_cm-1": 56, "symmetry": "A2g", "relative_intensity": null, "raman_active": false, "kinetic_energy": "Zr 57%, Nb 42%"}, {"frequency_cm-1": 71, "symmetry": "Eu (⊥ c)", "relative_intensity": 17, "raman_active": false, "kinetic_energy": "Bi 71%, O 18%"}, {"frequency_cm-1": 102, "symmetry": "A2u (∥ c)", "relative_intensity": 7, "raman_active": false, "kinetic_energy": "Nb 39%, Bi 34%, O 23%"}, {"frequency_cm-1": 105, "symmetry": "Eg", "relative_intensity": null, "raman_active": true, "kinetic_energy": "Zr 37%, Nb 34%, O 29%"}, {"frequency_cm-1": 130, "symmetry": "A2g", "relative_intensity": null, "raman_active": false, "kinetic_energy": "O 36%, Nb 35%, Zr 29%"}, {"frequency_cm-1": 138, "symmetry": "A1u", "relative_intensity": null, "raman_active": false, "kinetic_energy": "Bi 99%"}, {"frequency_cm-1": 159, "symmetry": "A2u (∥ c)", "relative_intensity": 6, "raman_active": false, "kinetic_energy": "O 87%"}, {"frequency_cm-1": 167, "symmetry": "Eu (⊥ c)", "relative_intensity": 0, "raman_active": false, "kinetic_energy": "O 95%"}, {"frequency_cm-1": 218, "symmetry": "Eg", "relative_intensity": null, "raman_active": true, "kinetic_energy": "O 91%"}, {"frequency_cm-1": 243, "symmetry": "Eu (⊥ c)", "relative_intensity": 100, "raman_active": false, "kinetic_energy": "O 51%, Zr 31%"}, {"frequency_cm-1": 268, "symmetry": "Eg", "relative_intensity": null, "raman_active": true, "kinetic_energy": "O 73%, Zr 23%"}, {"frequency_cm-1": 268, "symmetry": "A1u", "relative_intensity": null, "raman_active": false, "kinetic_energy": "O 100%"}, {"frequency_cm-1": 301, "symmetry": "A2g", "relative_intensity": null, "raman_active": false, "kinetic_energy": "O 85%"}, {"frequency_cm-1": 318, "symmetry": "Eu (⊥ c)", "relative_intensity": 2, "raman_active": false, "kinetic_energy": "Nb 53%, Zr 38%"}, {"frequency_cm-1": 325, "symmetry": "Eg", "relative_intensity": null, "raman_active": true, "kinetic_energy": "Nb 50%, Zr 33%, O 17%"}, {"frequency_cm-1": 342, "symmetry": "A1g", "relative_intensity": null, "raman_active": true, "kinetic_energy": "O 100%"}, {"frequency_cm-1": 344, "symmetry": "Eu (⊥ c)", "relative_intensity": 41, "raman_active": false, "kinetic_energy": "O 94%"}, {"frequency_cm-1": 395, "symmetry": "A2u (∥ c)", "relative_intensity": 48, "raman_active": false, "kinetic_energy": "O 51%, Nb 25%, Zr 20%", "motion": "stretches Nb–O"}, {"frequency_cm-1": 415, "symmetry": "Eg", "relative_intensity": null, "raman_active": true, "kinetic_energy": "O 94%"}, {"frequency_cm-1": 416, "symmetry": "A2g", "relative_intensity": null, "raman_active": false, "kinetic_energy": "O 98%", "motion": "stretches Zr–O"}, {"frequency_cm-1": 416, "symmetry": "Eu (⊥ c)", "relative_intensity": 20, "raman_active": false, "kinetic_energy": "O 98%"}, {"frequency_cm-1": 429, "symmetry": "A2u (∥ c)", "relative_intensity": 0, "raman_active": false, "kinetic_energy": "O 97%", "motion": "stretches Zr–O"}, {"frequency_cm-1": 461, "symmetry": "Eg", "relative_intensity": null, "raman_active": true, "kinetic_energy": "O 100%", "motion": "stretches Zr–O"}, {"frequency_cm-1": 462, "symmetry": "Eu (⊥ c)", "relative_intensity": 1, "raman_active": false, "kinetic_energy": "O 100%", "motion": "stretches Nb–O and Zr–O"}, {"frequency_cm-1": 497, "symmetry": "Eu (⊥ c)", "relative_intensity": 0, "raman_active": false, "kinetic_energy": "O 99%"}, {"frequency_cm-1": 498, "symmetry": "Eg", "relative_intensity": null, "raman_active": true, "kinetic_energy": "O 99%", "motion": "stretches Nb–O"}, {"frequency_cm-1": 572, "symmetry": "Eg", "relative_intensity": null, "raman_active": true, "kinetic_energy": "O 97%"}, {"frequency_cm-1": 635, "symmetry": "A1u", "relative_intensity": null, "raman_active": false, "kinetic_energy": "O 99%", "motion": "stretches Zr–O"}, {"frequency_cm-1": 638, "symmetry": "A1g", "relative_intensity": null, "raman_active": true, "kinetic_energy": "O 100%", "motion": "stretches Zr–O"}, {"frequency_cm-1": 673, "symmetry": "A2g", "relative_intensity": null, "raman_active": false, "kinetic_energy": "O 80%", "motion": "stretches Nb–O"}, {"frequency_cm-1": 702, "symmetry": "A1u", "relative_intensity": null, "raman_active": false, "kinetic_energy": "O 100%", "motion": "stretches Nb–O"}, {"frequency_cm-1": 706, "symmetry": "A1g", "relative_intensity": null, "raman_active": true, "kinetic_energy": "O 100%", "motion": "stretches Nb–O"}]}}, "ground_state": {"method": "r²SCAN", "program": "dft", "energy_above_hull_meV_per_atom": 77, "magnetic_order": "none"}, "notes_on_the_results": {"notes": ["No line or strength counts as a value, since the structure is unstable.", "The Born charges, as means over directions and each element's atoms, are 5.47 for Bi, 5.38 for Zr, 7.32 for Nb and −3.03 for O. A line's dipole needn't follow from the mean Born charges, since their principal values run from 3.68 to 6.23 for Zr and from −4.69 to −1.04 for O.", "An imaginary frequency means that in r²SCAN the crystal would distort along that vibration. Moving the atoms along the vibration at 49i cm⁻¹ would lower the space group to P31c.", "The remaining notes are on the crystal's structure and ground state.", "Without spin–orbit coupling, a wide gap in r²SCAN of an oxide of Bi is typically within about 10% of the measured edge of absorption."]}, "run_times": {"this_property": ["r²SCAN DFPT Γ-point phonons, permittivity and Born charges with their ground state (18 atoms, 75 k-points, further k-points of its own for the field's response): 95 s on 16 vCPUs (Intel Xeon)."]}}